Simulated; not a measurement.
{"formula": "MgGeBr4", "space_group": "C2/m", "property": "Bader charges", "method": {"name": "r²SCAN+rVV10, with Bader's analysis of the density", "program": "our DFT code", "known_error": "In our tests on over 100 crystals, our DFT code's and VASP's mean charges of an element differed by 0.01 e in the median, and by about 0.3 e at most, in perchlorates, where our DFT code's match a calculation with all the electrons."}, "notes": ["Sites are numbered by element in the order of the structure's list, and are given only where an element's atoms differ by 0.05 e or more.", "A Bader charge is not an oxidation state: in a salt it's usually smaller, and in an alloy it also counts how the atoms share the space.", "Our own script averages the atoms' charges, and gives any maximum of the density on a bond between two like atoms of a non-metal or metalloid to those atoms.", "The remaining notes are on the crystal's structure and ground state.", "The gap of a halide in r²SCAN+rVV10 is typically 25 to 35% too narrow, by our tests."], "values": {"mean_charges_e": {"Mg": 1.71, "Ge": 1.0, "Br": -0.68}, "charges_of_unlike_sites_e": {"Br1": -0.62, "Br2": -0.74}, "mean_basin_volumes_Å3": {"Mg": 6.0, "Ge": 17.3, "Br": 36.0}}, "structure": {"cell": {"a": 14.239, "b": 3.901, "c": 6.854, "beta": 118.25}, "sites": [["Mg", "2a", 0, 0, 0], ["Ge", "2d", 0, 0.5, 0.5], ["Br", "4i", 0.1246, 0, 0.8053], ["Br", "4i", 0.3789, 0, 0.7249]], "relaxed_in": "r²SCAN+rVV10", "starting_structure": "a calculated one from the Alexandria database"}, "ground_state": {"method": "r²SCAN+rVV10", "program": "our DFT code", "energy_above_hull_meV_per_atom": 14, "magnetic_order": "none"}, "run_times": {"this_property": ["Our DFT code, r²SCAN+rVV10 single point with Bader charges (6 atoms, 240 k-points): 27 s on 4 vCPUs (Intel Xeon)."]}}